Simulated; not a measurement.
{"material": "amorphous Ta₀.₇Lu₀.₃O₂.₂ on 4H-SiC", "family": "amorphous insulators on GaN and silicon carbide", "design": {"channel": "4H-SiC", "host": "Ta", "guest": "Lu", "share": 0.3, "nitrogen": 0}, "what": "one cell of amorphous Ta₀.₇Lu₀.₃O₂.₂", "formula": "Lu9Ta21O66", "method": "Quenched from the melt with the learned potential PET-MAD, which also gave the vibrations, and relaxed with its cell in r²SCAN (our DFT code). The gap with vibrations is from one snapshot, so its difference from the gap at rest is noisy. A gap is at Γ. It passes over one filled level for every 20 anions, and up to as many empty ones that are spread over fewer than ten atoms. The optical permittivity is from r²SCAN in VASP.", "check_against_measurements": {"summary": "Barriers for holes were compared with 18 photoemission values from three groups, mostly of simple oxides on GaN. A change of insulator within one group's values was 0.63 eV off, against 1.03 eV for predicting no change, but among the metal oxides alone it was hardly better than predicting no change. Barriers for electrons failed the same check (1.6 eV off, no better than no change), and oxynitrides, the interface's own dipole and the other properties are unchecked.", "properties": {"barrier for holes": {"bar": "missed, with an error in a change of 0.63 eV, where 0.5 was allowed and predicting no change gives 1.03", "least_change_taken_as_resolved": "0.65 eV"}}, "failed": {"barrier for electrons": "an error in a change of 1.63 eV, against a bar of 0.50 and 1.60 for predicting no change"}}, "known_limit": "Against 12 measured cases on GaN and SiC, ten of this method's conduction edges were within about 0.8 eV, as often high as low. MgO's was about 3 eV too low, and that of an oxide of Al and Ti 1.5 eV too high. So a change in the barrier for electrons between insulators was no better than predicting none.", "caveats": ["By our own rule, a cell is partly crystallised if its cations' strongest Bragg peak is over half a perfect crystal's. Glassy ones have 0.15 to 0.4 of it, and some lie between.", "The hybrid's gaps of these glasses can miss those of real films by about 2 eV either way. Silica's is 9.9 eV against a measured 8.9 (Afanas'ev and Stesmans, 2000), and MgO's barriers on GaN are 2.3 eV for holes and 0.1 for electrons, against a measured 1.2 and 2.8 (Supardan and colleagues, 2019)."], "quench_ps": 13.8, "partly_crystallised": false, "density_g_cm3": 7.991, "optical_permittivity_zz": 3.968, "gap_ev": {"r2scan": 4.015, "hse06": 5.127, "dielectric_dependent_pbe0": 5.912, "dielectric_dependent_pbe0_with_vibrations": 5.5}, "cations": {"Lu": {"anions_around": 6.667, "median_bond_angstrom": 2.236}, "Ta": {"anions_around": 5.667, "median_bond_angstrom": 1.961}}, "largest_force_left_ev_angstrom": 0.05, "structure_from_learned_potential": {"lattice_angstrom": [[11.029, 0.0, 0.0], [0.0, 11.029, 0.0], [0.0, 0.0, 11.029]], "sites_fractional": [["Lu", 0.3369, 0.9494, 0.8627], ["O", 0.784, 0.1564, 0.0844], ["O", 0.8944, 0.8774, 0.2915], ["O", 0.7842, 0.2101, 0.8161], ["Ta", 0.8204, 0.7747, 0.5763], ["Ta", 0.6701, 0.1698, 0.9434], ["Ta", 0.0802, 0.6326, 0.4835], ["Ta", 0.1014, 0.971, 0.6072], ["O", 0.3265, 0.1653, 0.8792], ["O", 0.9169, 0.4651, 0.8863], ["O", 0.6033, 0.7143, 0.0601], ["Ta", 0.4718, 0.7956, 0.1301], ["O", 0.7272, 0.5224, 0.2686], ["O", 0.1296, 0.3243, 0.8972], ["O", 0.4581, 0.8855, 0.9928], ["Ta", 0.1674, 0.2951, 0.5588], ["Ta", 0.5219, 0.1237, 0.2324], ["O", 0.9894, 0.8298, 0.5697], ["Lu", 0.7127, 0.8206, 0.9046], ["O", 0.698, 0.3833, 0.0104], ["O", 0.5717, 0.8457, 0.7685], ["O", 0.5988, 0.78, 0.2738], ["O", 0.4803, 0.9229, 0.4603], ["O", 0.8929, 0.892, 0.8792], ["O", 0.1788, 0.1374, 0.6235], ["Lu", 0.2273, 0.5692, 0.7844], ["O", 0.7938, 0.7228, 0.7266], ["O", 0.1297, 0.5067, 0.1646], ["Ta", 0.651, 0.2755, 0.6704], ["Lu", 0.3871, 0.329, 0.7911], ["Lu", 0.9621, 0.2894, 0.8068], ["O", 0.481, 0.5681, 0.3977], ["O", 0.8696, 0.3768, 0.389], ["O", 0.3433, 0.7341, 0.8215], ["Lu", 0.1814, 0.354, 0.2799], ["Lu", 0.7565, 0.7074, 0.181], ["O", 0.2038, 0.0041, 0.9912], ["Ta", 0.4869, 0.6771, 0.7538], ["O", 0.3492, 0.4347, 0.2016], ["O", 0.388, 0.9822, 0.6834], ["Ta", 0.7702, 0.5115, 0.4315], ["O", 0.0213, 0.122, 0.9112], ["O", 0.983, 0.9915, 0.1161], ["O", 0.2013, 0.2325, 0.1327], ["O", 0.3449, 0.6814, 0.0991], ["O", 0.1068, 0.7313, 0.3482], ["Ta", 0.5141, 0.7277, 0.4159], ["O", 0.6573, 0.4241, 0.5136], ["O", 0.9079, 0.6069, 0.5087], ["O", 0.1214, 0.4782, 0.4431], ["O", 0.9545, 0.6707, 0.1767], ["O", 0.605, 0.1013, 0.6573], ["Ta", 0.3276, 0.951, 0.3532], ["O", 0.929, 0.4065, 0.1208], ["Ta", 0.0357, 0.9456, 0.9409], ["Ta", 0.1844, 0.1837, 0.9751], ["O", 0.0844, 0.806, 0.0435], ["O", 0.9686, 0.0626, 0.5451], ["O", 0.3772, 0.1183, 0.3412], ["O", 0.5633, 0.2634, 0.8345], ["O", 0.1842, 0.9322, 0.2559], ["O", 0.1633, 0.6553, 0.6247], ["O", 0.6586, 0.0136, 0.909], ["O", 0.7258, 0.4237, 0.7416], ["O", 0.4381, 0.9586, 0.2064], ["Ta", 0.7423, 0.4969, 0.8963], ["O", 0.1273, 0.9293, 0.7745], ["Ta", 0.0471, 0.832, 0.2106], ["Lu", 0.4775, 0.3789, 0.427], ["Ta", 0.9855, 0.5467, 0.0503], ["O", 0.6604, 0.0345, 0.2665], ["Ta", 0.9143, 0.2083, 0.4649], ["O", 0.1316, 0.5771, 0.955], ["O", 0.3438, 0.4607, 0.9339], ["O", 0.9944, 0.3077, 0.6125], ["Ta", 0.5415, 0.9503, 0.6276], ["O", 0.7709, 0.2235, 0.5558], ["O", 0.2949, 0.3244, 0.4443], ["Ta", 0.8201, 0.0115, 0.1911], ["O", 0.533, 0.1686, 0.0721], ["O", 0.4952, 0.7356, 0.5906], ["O", 0.2205, 0.9292, 0.4965], ["O", 0.2238, 0.3921, 0.6867], ["O", 0.0789, 0.2401, 0.4062], ["O", 0.6159, 0.6166, 0.8543], ["Lu", 0.7775, 0.3247, 0.2022], ["O", 0.7045, 0.6826, 0.4637], ["O", 0.7607, 0.8876, 0.0925], ["Ta", 0.2822, 0.5259, 0.0784], ["O", 0.7166, 0.903, 0.5652], ["O", 0.4178, 0.5287, 0.7184], ["O", 0.5833, 0.2734, 0.298], ["O", 0.863, 0.153, 0.3085], ["O", 0.3714, 0.7764, 0.3228], ["O", 0.8195, 0.6282, 0.9997], ["O", 0.4915, 0.3085, 0.6157]]}, "structure_after_r2scan": {"lattice_angstrom": [[11.39, -0.061, -0.14], [-0.061, 10.747, 0.29], [-0.14, 0.29, 10.927]], "sites_fractional": [["Lu", 0.3132, 0.9661, 0.8435], ["O", 0.7929, 0.1615, 0.0851], ["O", 0.9115, 0.8927, 0.308], ["O", 0.7815, 0.1986, 0.8164], ["Ta", 0.8191, 0.7588, 0.5893], ["Ta", 0.6757, 0.1726, 0.9484], ["Ta", 0.0697, 0.6233, 0.4908], ["Ta", 0.0961, 0.9584, 0.6055], ["O", 0.3148, 0.1797, 0.8644], ["O", 0.9276, 0.4874, 0.8943], ["O", 0.6039, 0.7408, 0.0355], ["Ta", 0.4727, 0.8063, 0.1078], ["O", 0.7174, 0.5169, 0.2682], ["O", 0.1196, 0.3491, 0.8617], ["O", 0.4339, 0.9085, 0.9778], ["Ta", 0.1694, 0.2886, 0.5606], ["Ta", 0.5291, 0.1129, 0.2367], ["O", 0.9826, 0.814, 0.5756], ["Lu", 0.7288, 0.8314, 0.8983], ["O", 0.7185, 0.3879, 0.0031], ["O", 0.5804, 0.8373, 0.7725], ["O", 0.5833, 0.7608, 0.263], ["O", 0.4958, 0.9296, 0.4519], ["O", 0.8963, 0.9115, 0.8606], ["O", 0.1746, 0.1235, 0.6298], ["Lu", 0.2219, 0.5493, 0.7905], ["O", 0.7939, 0.692, 0.7435], ["O", 0.1348, 0.5277, 0.1748], ["Ta", 0.6587, 0.2726, 0.6672], ["Lu", 0.4064, 0.3367, 0.7831], ["Lu", 0.9421, 0.3101, 0.796], ["O", 0.4851, 0.5567, 0.4126], ["O", 0.8679, 0.3791, 0.3902], ["O", 0.3397, 0.7325, 0.8238], ["Lu", 0.1712, 0.3537, 0.28], ["Lu", 0.7441, 0.7, 0.1718], ["O", 0.1915, 0.0208, 0.9814], ["Ta", 0.4795, 0.6791, 0.7629], ["O", 0.3444, 0.4291, 0.2146], ["O", 0.4014, 0.9811, 0.6767], ["Ta", 0.7647, 0.5068, 0.4337], ["O", 0.0159, 0.1409, 0.9024], ["O", 0.9834, 0.9967, 0.1141], ["O", 0.1858, 0.2654, 0.1084], ["O", 0.3577, 0.6794, 0.1038], ["O", 0.1009, 0.732, 0.3578], ["Ta", 0.5099, 0.7224, 0.417], ["O", 0.6599, 0.4083, 0.5174], ["O", 0.9024, 0.5926, 0.5165], ["O", 0.1189, 0.4706, 0.4483], ["O", 0.9423, 0.6768, 0.1889], ["O", 0.6139, 0.0991, 0.6523], ["Ta", 0.321, 0.9464, 0.3532], ["O", 0.9382, 0.4194, 0.1332], ["Ta", 0.0299, 0.9572, 0.9435], ["Ta", 0.175, 0.2075, 0.9535], ["O", 0.0694, 0.8021, 0.0432], ["O", 0.9662, 0.0531, 0.5502], ["O", 0.3801, 0.117, 0.3307], ["O", 0.5762, 0.2729, 0.8321], ["O", 0.1884, 0.9282, 0.2471], ["O", 0.1533, 0.6465, 0.6314], ["O", 0.6533, 0.0121, 0.9237], ["O", 0.7608, 0.4193, 0.7377], ["O", 0.4371, 0.9486, 0.2079], ["Ta", 0.7532, 0.5122, 0.8834], ["O", 0.1227, 0.9204, 0.7761], ["Ta", 0.0419, 0.8341, 0.2151], ["Lu", 0.4671, 0.3609, 0.4173], ["Ta", 0.9913, 0.5639, 0.0549], ["O", 0.6669, 0.0188, 0.2621], ["Ta", 0.9167, 0.2086, 0.4698], ["O", 0.139, 0.5802, 0.962], ["O", 0.3388, 0.4534, 0.9419], ["O", 0.0022, 0.3065, 0.6095], ["Ta", 0.5473, 0.9449, 0.6227], ["O", 0.7864, 0.221, 0.5694], ["O", 0.2883, 0.3105, 0.4413], ["Ta", 0.8245, 0.0129, 0.1996], ["O", 0.5427, 0.1725, 0.077], ["O", 0.4994, 0.7389, 0.5941], ["O", 0.2164, 0.9314, 0.4939], ["O", 0.2414, 0.3827, 0.6771], ["O", 0.0746, 0.232, 0.4054], ["O", 0.6025, 0.59, 0.856], ["Lu", 0.7837, 0.33, 0.2011], ["O", 0.7064, 0.6793, 0.468], ["O", 0.778, 0.8853, 0.0985], ["Ta", 0.282, 0.5255, 0.0828], ["O", 0.725, 0.8933, 0.5821], ["O", 0.41, 0.5319, 0.7162], ["O", 0.5889, 0.2608, 0.3057], ["O", 0.8575, 0.1561, 0.3133], ["O", 0.3582, 0.7692, 0.3581], ["O", 0.8175, 0.6409, 0.9987], ["O", 0.4962, 0.3024, 0.6124]]}, "run_times": ["r²SCAN and HSE06 on the channel's crystal in our DFT code (8 atoms): 8 s on 16 vCPUs (Intel Xeon).", "melt, quench and vibrations of the glass with PET-MAD, 6 runs (96 atoms): 981 to 3,598 s each on 4 vCPUs (AMD EPYC, Intel Xeon).", "r²SCAN relaxation of the glass in our DFT code, 6 runs (96 atoms): 207 to 634 s each on 16 vCPUs (AMD EPYC, Intel Xeon).", "levels of the glass in our DFT code, once with HSE06 and twice with dielectric-dependent PBE0, 6 runs (96 atoms): 291 to 834 s each on 16 vCPUs (AMD EPYC, Intel Xeon).", "melt and quench of the insulator on the channel with PET-MAD, 10 runs (276 atoms): 590 to 1,591 s each on 16 vCPUs (AMD EPYC, Intel Xeon).", "r²SCAN relaxation of the stack in our DFT code, 10 runs (372 atoms): 273 to 892 s each on 16 vCPUs (Intel Xeon)."]}